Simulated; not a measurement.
{"series": "Dopants on 6.25% of the Cd sites of CdTe (9.0×10²⁰ cm⁻³)", "what_changes": "the dopant", "about": "These values are gathered from the members' own records, and the series may have further members that aren't given here. A pair of members is compared in the methods that have both. The methods disagree on it if two put it in opposite orders, each by more than any stated margin, and it's otherwise too close to tell if one is within that margin. Signs are counted likewise. A percentage is null where the mean size is within the margin. Agreement between methods doesn't show that they're right.", "quantities": [{"quantity": "free electrons for each dopant, with holes negative", "methods_and_checks": ["Plane-wave PAW calculations in VASP 6.6.1 (our patched build) of ordered supercells with the undoped lattice, on r²SCAN's structures (with rVV10 in a layered host), with no spin–orbit coupling. Our own script unfolds their bands onto the host's."], "agreement": {"margin": 0.15, "all methods": {"on_each_pair's_order": {"agree": 3, "disagree": 0, "too_close_to_tell": 3}}, "r²SCAN against HSE06": {"on_each_pair's_order": {"agree": 3, "disagree": 0, "too_close_to_tell": 3}, "mean_difference": 0.0, "mean_absolute_difference_as_percent_of_the_mean_size": 0.0}, "TASK against HSE06": {"on_each_pair's_order": {"agree": 3, "disagree": 0, "too_close_to_tell": 3}, "mean_difference": 0.0, "mean_absolute_difference_as_percent_of_the_mean_size": 0.0}, "LAK against HSE06": {"on_each_pair's_order": {"agree": 3, "disagree": 0, "too_close_to_tell": 3}, "mean_difference": 0.0, "mean_absolute_difference_as_percent_of_the_mean_size": 0.0}}}, {"quantity": "the change in the gap between the host's band edges, at the undoped lattice, in eV", "methods_and_checks": ["Plane-wave PAW calculations in VASP 6.6.1 (our patched build) of ordered supercells with the undoped lattice, on r²SCAN's structures (with rVV10 in a layered host), with no spin–orbit coupling. Our own script unfolds their bands onto the host's. None of these functionals has the carriers' dynamical screening, which narrows a real doped crystal's gap, and only the hybrid has part of their exchange. The gap's narrowing by carriers missed our check: for Si in β-Ga₂O₃ and Zn in GaAs, HSE06 gave only about 12% of that inferred from measurements, and the meta-GGAs about 5%. For 11 isovalent dopants in tetrahedral hosts and In₂O₃, HSE06's change of gap, with the lattice free, always had the measured sign, and a median error of 0.02 eV, or 18% (15 to 34% in the meta-GGAs). It missed our check on the differences between one host's dopants. The array's shape matters. For 147 dopants in two shapes of cell, scaled to one concentration, r²SCAN's change of gap differed by a median of 0.012 eV (28% of it), and for one in ten by over 0.04 eV, or more than its own size. The edges are the host's own, at Γ and at Γ, and each is the mean of any states that the dopant splits, at one k-point of the cell. Its own states, a split-off one or another valley may lie further into the gap."], "agreement": {"margin": 0.01, "all methods": {"on_each_pair's_order": {"agree": 5, "disagree": 0, "too_close_to_tell": 1}}, "HSE06 against r²SCAN": {"on_each_pair's_order": {"agree": 5, "disagree": 0, "too_close_to_tell": 1}, "mean_difference": -0.0197, "mean_absolute_difference_as_percent_of_the_mean_size": 29.1}, "TASK against r²SCAN": {"on_each_pair's_order": {"agree": 5, "disagree": 0, "too_close_to_tell": 1}, "mean_difference": -0.00575, "mean_absolute_difference_as_percent_of_the_mean_size": 16.7}, "LAK against r²SCAN": {"on_each_pair's_order": {"agree": 5, "disagree": 0, "too_close_to_tell": 1}, "mean_difference": -0.0143, "mean_absolute_difference_as_percent_of_the_mean_size": 13.0}}}, {"quantity": "the change in the gap once the lattice is free, in eV", "methods_and_checks": ["Plane-wave PAW calculations in VASP 6.6.1 (our patched build) of ordered supercells with the undoped lattice, on r²SCAN's structures (with rVV10 in a layered host), with no spin–orbit coupling. Our own script unfolds their bands onto the host's. None of these functionals has the carriers' dynamical screening, which narrows a real doped crystal's gap, and only the hybrid has part of their exchange. The gap's narrowing by carriers missed our check: for Si in β-Ga₂O₃ and Zn in GaAs, HSE06 gave only about 12% of that inferred from measurements, and the meta-GGAs about 5%. For 11 isovalent dopants in tetrahedral hosts and In₂O₃, HSE06's change of gap, with the lattice free, always had the measured sign, and a median error of 0.02 eV, or 18% (15 to 34% in the meta-GGAs). It missed our check on the differences between one host's dopants. The array's shape matters. For 147 dopants in two shapes of cell, scaled to one concentration, r²SCAN's change of gap differed by a median of 0.012 eV (28% of it), and for one in ten by over 0.04 eV, or more than its own size. The edges are the host's own, at Γ and at Γ, and each is the mean of any states that the dopant splits, at one k-point of the cell. Its own states, a split-off one or another valley may lie further into the gap. To that is added the undoped host's change of gap, in r²SCAN, under the strain that would free the doped cell."], "agreement": {"margin": 0.01, "all methods": {"on_each_pair's_order": {"agree": 5, "disagree": 1}}, "HSE06 against r²SCAN": {"on_each_pair's_order": {"agree": 5, "disagree": 1}, "mean_difference": -0.0195, "mean_absolute_difference_as_percent_of_the_mean_size": 32.5}, "TASK against r²SCAN": {"on_each_pair's_order": {"agree": 6, "disagree": 0}, "mean_difference": -0.00575, "mean_absolute_difference_as_percent_of_the_mean_size": 18.8}, "LAK against r²SCAN": {"on_each_pair's_order": {"agree": 6, "disagree": 0}, "mean_difference": -0.0142, "mean_absolute_difference_as_percent_of_the_mean_size": 14.7}}}, {"quantity": "the Fermi level's depth into the valence band, in eV", "methods_and_checks": ["Plane-wave PAW calculations in VASP 6.6.1 (our patched build) of ordered supercells with the undoped lattice, on r²SCAN's structures (with rVV10 in a layered host), with no spin–orbit coupling. Our own script unfolds their bands onto the host's. The rise of the absorption edge, or of the Fermi level over the valence edge, missed our check: for 10 donors in oxides and GaN, HSE06's was always above the measured one, by a median of 0.24 eV, or 82%, and the meta-GGAs' by 0.23 to 0.29 eV. It had the right order in 39 of the 41 pairs of one lab's samples that differ by over 0.05 eV. Between two shapes of cell, for 120 donors and acceptors in r²SCAN, the dopant's effect on the Fermi level differed by a median of 0.006 eV (2% of its depth), and for one in ten by over 0.04 eV (9%). Its effect on the mass differed by under 4% of the mass for nine in ten."], "agreement": {"margin": 0.03, "all methods": {"on_each_pair's_order": {"agree": 1, "disagree": 0, "too_close_to_tell": 2}}, "r²SCAN against HSE06": {"on_each_pair's_order": {"agree": 1, "disagree": 0, "too_close_to_tell": 2}, "mean_difference": -0.0117, "mean_absolute_difference_as_percent_of_the_mean_size": 6.4}, "TASK against HSE06": {"on_each_pair's_order": {"agree": 1, "disagree": 0, "too_close_to_tell": 2}, "mean_difference": -0.0163, "mean_absolute_difference_as_percent_of_the_mean_size": 8.9}, "LAK against HSE06": {"on_each_pair's_order": {"agree": 1, "disagree": 0, "too_close_to_tell": 2}, "mean_difference": -0.013, "mean_absolute_difference_as_percent_of_the_mean_size": 7.1}}}, {"quantity": "the holes' optical mass, in free electron masses", "methods_and_checks": ["Plane-wave PAW calculations in VASP 6.6.1 (our patched build) of ordered supercells with the undoped lattice, on r²SCAN's structures (with rVV10 in a layered host), with no spin–orbit coupling. Our own script unfolds their bands onto the host's. The masses missed our check against measured plasma energies: for 10 pairs of host and dopant, HSE06's median error was 32%, and the meta-GGAs' 19 to 34%. In HSE06, Mo in In₂O₃ got no mass, and counts as a miss. P in Ge was within 1%, Sn in In₂O₃ about 10% too light, C in GaAs 45% too heavy, and Nb in SrTiO₃ 65% too light. Two labs' masses for Al in ZnO themselves differ by a factor of 1.8. Between two shapes of cell, for 120 donors and acceptors in r²SCAN, the dopant's effect on the Fermi level differed by a median of 0.006 eV (2% of its depth), and for one in ten by over 0.04 eV (9%). Its effect on the mass differed by under 4% of the mass for nine in ten."], "agreement": {"margin": 0.05, "all methods": {"on_each_pair's_order": {"agree": 0, "disagree": 0, "too_close_to_tell": 3}}, "r²SCAN against HSE06": {"on_each_pair's_order": {"agree": 0, "disagree": 0, "too_close_to_tell": 3}, "mean_difference": 0.039, "mean_absolute_difference_as_percent_of_the_mean_size": 6.1}, "TASK against HSE06": {"on_each_pair's_order": {"agree": 0, "disagree": 0, "too_close_to_tell": 3}, "mean_difference": 0.0587, "mean_absolute_difference_as_percent_of_the_mean_size": 9.2}, "LAK against HSE06": {"on_each_pair's_order": {"agree": 0, "disagree": 0, "too_close_to_tell": 3}, "mean_difference": 0.0453, "mean_absolute_difference_as_percent_of_the_mean_size": 7.1}}}, {"quantity": "the holes' optical mass over that of the undoped host's rigid bands with as many, less one, in %", "methods_and_checks": ["Plane-wave PAW calculations in VASP 6.6.1 (our patched build) of ordered supercells with the undoped lattice, on r²SCAN's structures (with rVV10 in a layered host), with no spin–orbit coupling. Our own script unfolds their bands onto the host's. Between two shapes of cell, for 120 donors and acceptors in r²SCAN, the dopant's effect on the Fermi level differed by a median of 0.006 eV (2% of its depth), and for one in ten by over 0.04 eV (9%). Its effect on the mass differed by under 4% of the mass for nine in ten."], "agreement": {"margin": 8.0, "all methods": {"on_each_pair's_order": {"agree": 0, "disagree": 0, "too_close_to_tell": 3}}, "r²SCAN against HSE06": {"on_each_pair's_order": {"agree": 0, "disagree": 0, "too_close_to_tell": 3}, "mean_difference": 2.33, "mean_absolute_difference_as_percent_of_the_mean_size": null}, "TASK against HSE06": {"on_each_pair's_order": {"agree": 0, "disagree": 0, "too_close_to_tell": 3}, "mean_difference": 4.67, "mean_absolute_difference_as_percent_of_the_mean_size": null}, "LAK against HSE06": {"on_each_pair's_order": {"agree": 0, "disagree": 0, "too_close_to_tell": 3}, "mean_difference": 2.33, "mean_absolute_difference_as_percent_of_the_mean_size": null}}}, {"quantity": "the rise of the vertical absorption edge with holes, at the undoped lattice, in eV", "methods_and_checks": ["Plane-wave PAW calculations in VASP 6.6.1 (our patched build) of ordered supercells with the undoped lattice, on r²SCAN's structures (with rVV10 in a layered host), with no spin–orbit coupling. Our own script unfolds their bands onto the host's. None of these functionals has the carriers' dynamical screening, which narrows a real doped crystal's gap, and only the hybrid has part of their exchange. The rise of the absorption edge, or of the Fermi level over the valence edge, missed our check: for 10 donors in oxides and GaN, HSE06's was always above the measured one, by a median of 0.24 eV, or 82%, and the meta-GGAs' by 0.23 to 0.29 eV. It had the right order in 39 of the 41 pairs of one lab's samples that differ by over 0.05 eV."], "agreement": {"margin": 0.03, "all methods": {"on_each_pair's_order": {"agree": 2, "disagree": 0, "too_close_to_tell": 1}}, "r²SCAN against HSE06": {"on_each_pair's_order": {"agree": 2, "disagree": 0, "too_close_to_tell": 1}, "mean_difference": 0.0233, "mean_absolute_difference_as_percent_of_the_mean_size": 6.5}, "TASK against HSE06": {"on_each_pair's_order": {"agree": 2, "disagree": 0, "too_close_to_tell": 1}, "mean_difference": -0.012, "mean_absolute_difference_as_percent_of_the_mean_size": 5.8}, "LAK against HSE06": {"on_each_pair's_order": {"agree": 2, "disagree": 0, "too_close_to_tell": 1}, "mean_difference": 0.003, "mean_absolute_difference_as_percent_of_the_mean_size": 4.8}}}, {"quantity": "the lattice's mean linear strain over the dopants' density, in Å³", "methods_and_checks": [{"for": ["Li", "Na", "Cu", "In"], "about": "r²SCAN in VASP 6.6.1 (our patched build): the stress of an ordered supercell, relaxed at the undoped lattice, over the host's stiffness. Against measured lattices, for 17 dopants in Si, Ge, diamond, GaAs, GaSb and two oxides, the median error in the strain over the dopants' density was 0.25 Å³, or 9%, with every sign right, which passed our check. In those oxides, Nb's in SrTiO₃ was 1% too large, and Sn's in In₂O₃ 37% too small. It has no layered host."}, {"for": ["Al"], "about": "r²SCAN in VASP 6.6.1 (our patched build): the stress of an ordered supercell, relaxed at the undoped lattice, over the host's stiffness. Against measured lattices, for 17 dopants in Si, Ge, diamond, GaAs, GaSb and two oxides, the median error in the strain over the dopants' density was 0.25 Å³, or 9%, with every sign right, which passed our check. In those oxides, Nb's in SrTiO₃ was 1% too large, and Sn's in In₂O₃ 37% too small. It has no layered host. "}]}, {"quantity": "the scattering potential for holes, in eV Å³", "methods_and_checks": ["Plane-wave PAW calculations in VASP 6.6.1 (our patched build) of ordered supercells with the undoped lattice, on r²SCAN's structures (with rVV10 in a layered host), with no spin–orbit coupling. Our own script unfolds their bands onto the host's. The array folds host states near the valence edge onto each other, and the dopant's self-consistent potential mixes them. The scattering potential is the root-mean-square matrix element between those that first become nearly level, about 0.19 eV from the edge and 0.68 Å⁻¹ apart, times the cell's volume. Where a second band is nearly level at the same wavevector, the mean includes the element with it too, which may be zero by symmetry. In the Born approximation the rate of scattering between them goes as its square. It isn't a mobility, and says nothing of scattering between other states. It's left out where the dopant mixes them strongly with further levels. It hasn't been checked against measurements."], "agreement": {"margin": 10.0, "all methods": {"on_each_pair's_order": {"agree": 3, "disagree": 0}}, "r²SCAN against HSE06": {"on_each_pair's_order": {"agree": 3, "disagree": 0}, "mean_difference": 7.67, "mean_absolute_difference_as_percent_of_the_mean_size": 12.3}, "TASK against HSE06": {"on_each_pair's_order": {"agree": 3, "disagree": 0}, "mean_difference": 14.0, "mean_absolute_difference_as_percent_of_the_mean_size": 22.5}, "LAK against HSE06": {"on_each_pair's_order": {"agree": 3, "disagree": 0}, "mean_difference": 5.67, "mean_absolute_difference_as_percent_of_the_mean_size": 12.3}}}]}